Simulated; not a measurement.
{"formula": "Ba6IrSe2Br3", "space_group": "C2/m", "property": "magnetic ground state among collinear orders", "method": {"name": "r²SCAN+rVV10", "program": "dft", "known_error": "On metals with no moment on V to Ni or in an f shell in our tests, it told rightly whether a magnet has a net moment or is an antiferromagnet in 4 of 7, gave moments to 7 of 18 that have no magnetic order, and made weak magnets' moments several times too large. Its competing phases and elements may have used any of our builds. Put on one zero, their energies agreed within 0.13 meV per atom in nine of ten, but about one magnetic run in fifty ended in another state."}, "notes": ["The moments are spins alone, and a site's is that within a sphere whose radius is about 0.4 of its atom's shortest bond.", "A label such as Ba1 counts that element's sites, in the structure's order.", "The values leave out spin–orbit coupling.", "The ground state's two gaps alone don't show whether spin–orbit coupling has inverted the bands."], "caution": "Some of these results are doubtful; see the notes after them.", "structure": {"cell": {"a": 8.166, "b": 13.935, "c": 8.137, "beta": 109.56}, "sites": [["Ba", "4i", 0.241, 0, 0.7702], ["Ba", "8j", 0.227, 0.1536, 0.218], ["Ir", "2a", 0, 0, 0], ["Se", "4g", 0, 0.3332, 0], ["Br", "2d", 0, 0.5, 0.5], ["Br", "4h", 0, 0.1801, 0.5]], "relaxed_in": "r²SCAN+rVV10", "starting_structure": "a calculated one from the Alexandria database"}, "values": {"magnetic_order": "antiferromagnetic", "kind_of_order_is_decided_in_this_method": true, "net_moment_μB_per_formula_unit": 0.0, "site_moments_μB": {"Ba1": [0.07, -0.07], "Ba2": [0.06, -0.06], "Ir": [0.11, -0.11], "Se": [0.01, -0.01]}, "list_of_orders": [{"order": "the ground state's order (spins opposed in none of the Ir–Ir pairs at 8.08 Å and all at 8.16 Å)", "energy_meV_per_magnetic_atom": -7.0}, {"order": "spins opposed in all of the Ir–Ir pairs at 8.08 Å and none at 8.16 Å", "energy_meV_per_magnetic_atom": -3.8}, {"order": "spins opposed in all of the Ir–Ir pairs at 8.08 Å and all at 8.16 Å", "energy_meV_per_magnetic_atom": -3.3}, {"order": "spins opposed in half of the Ir–Ir pairs at 8.08 Å and all at 8.16 Å", "energy_meV_per_magnetic_atom": -1.0}, {"order": "parallel spins", "energy_meV_per_magnetic_atom": 0}]}, "ground_state": {"method": "r²SCAN+rVV10", "program": "dft", "energy_above_hull_meV_per_atom": 13}, "notes_on_the_results": {"notes": ["By their coarse meshes of k-points, the list's energies can be several meV off.", "Spins are parallel out to 8.08 Å, and opposed in all of the Ir–Ir pairs at 8.14 Å and in none at 8.17 Å. Each spin is spread over several atoms or lies between them. The spin density's absolute value adds up to 2.01 μB per formula unit, and the moments within atomic spheres, without their signs, to 0.51. The state that counts as parallel spins has a net moment of 2.00 μB per formula unit. DFT often gives a metal weak moments that the real one lacks, so this one's may not be real.", "This is the lowest state found from 17 collinear starts. The list's distances and energies, per Ir, are from rougher runs with fewer k-points, on the structure relaxed from parallel spins. With the two compared states relaxed and with the full k-points, this state lies 8.1 meV per Ir below parallel spins. Most of the moment lies outside the spheres of the atoms that count as magnetic, so these energies aren't couplings between those atoms' spins. The list leaves out the starts that lost their opposed spins, or that were compared only on other k-points, and some higher states. On the structure relaxed from parallel spins, this order lies 7.2 meV per Ir below them with the full k-points, and 7.3 below them with a finer mesh."]}}